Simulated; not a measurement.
{"formula": "InSb4Te7", "space_group": "P-3m1", "property": "electric field gradients and quadrupole couplings", "method": {"name": "r²SCAN+rVV10", "program": "dft", "known_error": "In our tests on 74 crystals, 83 quadrupole couplings of various elements lay typically 10% from the measured ones, and within 25% four times in five, though small ones can be far off."}, "notes": ["Spin–orbit coupling is left out, which can move the gradients at and beside In, Sb and Te. In our tests it moved some heavy elements' by next to nothing, and Bi's in Bi₂Se₃ by over half."], "caution": "Some of these results are doubtful; see the notes after them.", "structure": {"cell": {"a": 4.285, "c": 24.292}, "sites": [["In", "1a", 0, 0, 0], ["Sb", "2d", "1/3", "2/3", 0.1569], ["Sb", "2d", "1/3", "2/3", 0.4185], ["Te", "1b", 0, 0, 0.5], ["Te", "2c", 0, 0, 0.2271], ["Te", "2d", "1/3", "2/3", 0.6515], ["Te", "2d", "1/3", "2/3", 0.925]], "relaxed_in": "r²SCAN+rVV10", "starting_structure": "a calculated one from the Alexandria database"}, "values": {"sites": null}, "ground_state": {"method": "r²SCAN+rVV10", "program": "dft", "energy_above_hull_meV_per_atom": 19, "magnetic_order": "none"}, "notes_on_the_results": {"notes": ["The gradients are for atoms at rest. Vzz is the tensor's principal value of largest size, in 10²¹ V/m², and η its asymmetry. C_Q is the size of eQVzz/h, for ¹²¹Sb, which has spin 5/2 and Q = −543 mb (Stone, IAEA, INDC(NDS)-0833, 2021). A site's number counts its element's sites in the structure's order. None is given as a value, since a gradient at Sb didn't settle.", "The gradient at Sb1 didn't settle, since its Vzz of about +0.32 changes by 0.28 on a coarser mesh of k-points.", "At Sb2, Vzz = +1.10 along c and η = 0, so ¹²¹Sb has C_Q = 14.4 MHz and its highest NQR line at 4.32 MHz.", "By Löwdin's projections, Sb2's p orbital along the axis of Vzz holds 0.91 electrons, and the two across it 0.93 each on average. These counts move charge from anions to cations, so they compare only between sites with like neighbours, and to about 0.03 electron. In our tests an imbalance of under 0.2 electron followed the gradient poorly.", "Vzz at other sites: In −0.45, Te1 +11.7, Te2 −2.32, Te3 −3.07, Te4 +8.90.", "At another element's site that isn't called unsure, a coarser mesh of k-points may change the gradient by up to a quarter, or by 0.04 × 10²¹ V/m² where it is small."]}, "run_times": {"this_property": ["r²SCAN+rVV10 single point with electric field gradients, 2 runs (12 atoms): 13 s (288 k-points) and 23 s (576 k-points) on 16 vCPUs (AMD EPYC).", "r²SCAN+rVV10 single point (12 atoms, 288 k-points): 17 s on 16 vCPUs (AMD EPYC).", "Together these used 14 vCPU-minutes."]}}